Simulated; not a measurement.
{"formula": "TbCoSi", "space_group": "Pnma", "property": "plasma frequency and Fermi velocity", "method": {"name": "r²SCAN", "program": "Our DFT code and BoltzTraP2 26.3.1", "known_error": "In our tests on 28 metals, its plasma frequencies missed the measured ones by 13% in the median and were mostly too high, most of all in the magnets Fe and FeSn, at 1.7 and 2.6 times the measured."}, "notes": ["BoltzTraP2 interpolated the bands from 2105 irreducible k-points. The sums over the Fermi surface are at 300 K, without spin–orbit coupling. The plasma frequency is Drude's, unscreened. All electrons are taken to have one mean free path λ, which isn't calculated. Correlations that make electrons heavier are left out.", "These are the figures of the magnetic order that is given, and can change much with that order.", "The remaining notes are on the crystal's structure and ground state.", "A real form can lie above another if it is made at high pressure or temperature. DFT can also misrank two forms, as r²SCAN puts rutile above anatase, and hcp Co above bcc.", "Tb is calculated as trivalent, with its 4f electrons held in the core, so their moment and levels are left out. Its PAW file is pslibrary's, regenerated with an added f projector that was set by agreement with VASP.", "r²SCAN puts the magnetic metals Cr, Fe and Co too low in energy beside many of their compounds, so one that has been made can seem unstable, most of all where that element is among its competing phases.", "r²SCAN can give a metal moments that are too large, or that the real one lacks, and can choose the wrong order."], "caution": "The crystal's structure or ground state is in some doubt; see the notes after the results.", "structure": {"cell": {"a": 7, "b": 4.243, "c": 6.739}, "sites": [["Tb", "4c", 0.0252, 0.25, 0.1864], ["Co", "4c", 0.3537, 0.25, 0.9304], ["Si", "4c", 0.1911, 0.25, 0.6087]], "relaxed_in": "r²SCAN", "starting_structure": "a calculated one from the Materials Project"}, "values": {"plasma_frequency_eV": 2.17, "rms_fermi_velocity_1e5_m_per_s": 2.25, "resistivity_times_mean_free_path_1e-16_ohm_m2": 25.7, "lowest_plasma_frequency_eV": 2.12, "highest_plasma_frequency_eV": 2.2, "resistivity_times_mean_free_path_along_best_axis_1e-16_ohm_m2": 24.3, "resistivity_times_mean_free_path_along_worst_axis_1e-16_ohm_m2": 27.7}, "ground_state": {"method": "r²SCAN", "program": "our DFT code", "energy_above_hull_meV_per_atom": 50, "magnetic_order_without_4f_moments": "antiferromagnetic"}, "notes_on_the_results": {"notes": ["The plasma frequency is 2.20 eV along c, 2.18 along a and 2.12 along b, with a root mean square of 2.17. On their own k-mesh, these sums have 0.59 states per eV and atom at the Fermi level.", "The resistivity times λ is 24.3 × 10⁻¹⁶ Ω m² along a, 25.3 along c and 27.7 along b, with a harmonic mean of 25.7.", "The remaining notes are on the crystal's structure and ground state.", "The crystal lies 50 meV per atom above another structure of this formula, one from the Materials Project in space group P4/nmm."]}, "run_times": {"this_property": ["Our DFT code, r²SCAN single point with band energies, 11 runs (12 atoms, 450 k-points, spin-polarised): from 39 s (bands at 117 k-points) to 66 s (bands at 399 k-points) on 16 vCPUs (AMD EPYC), summing to 9.5 min.", "BoltzTraP2, band interpolation and Boltzmann transport, 4 runs (12 atoms, 10 bands): from 4 s (117 irreducible k-points) to 33 s (2,105 irreducible k-points) on 4 vCPUs (AMD EPYC), summing to 47 s.", "Together these used 2.6 vCPU-hours."]}}